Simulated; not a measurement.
{"formula": "CsTl2(CO3)2", "space_group": "P-1", "property": "optical response and colour of a metal", "method": {"name": "r²SCAN", "program": "dft", "known_error": "In our tests on 21 metals, its reflectance near 633 nm missed the measured one by 4 percentage points in the median, but by 19 to 28 in copper, TiN and AuAl₂, and in an earlier test by 38 in VN."}, "notes": ["The spectrum is that of independent particles, without local fields or spin–orbit coupling. The free electrons' damping isn't calculated, but taken as 0.1 eV. The transitions between bands are smeared by 0.1 eV, and their lifetimes, which would smooth peaks and dips, are left out.", "A reflectance is a flat surface's at normal incidence, and the colour is that of its mirror reflection in daylight. They and ε are means over polarisations. The film is free-standing and has that mean ε, and the sunlight is AM1.5G. The sphere is far smaller than the wavelength, and a value for a range is a mean over photon energy. The dip is the lowest clear local minimum from 390 to 750 nm, and its place is only rough.", "The lowest plasmon is taken as the first energy at which ε₁ rises through zero with an ε₂ under 2, or under 5 if that zero is sharp. The strongest peak of energy loss can lie far higher."], "values": {"unscreened_plasma_energy_of_free_electrons_eV": 1.87, "least_unscreened_plasma_energy_over_polarisations_eV": 0.08, "polarisation_of_plasmon_and_onset": "in the direction in which the crystal conducts best", "lowest_plasmon_eV": 1.01, "interband_onset_eV": 1.04, "width_of_clear_window_above_plasmon_eV": 0.04, "reflectance_percent": {"450 nm": 9, "550 nm": 9, "633 nm": 9, "650 nm": 9}, "permittivity_at_633_nm": {"ε1": 2.8, "ε2": 1.3}, "dip_in_reflectance": {"wavelength_nm": 530, "reflectance_percent": 8}, "interband_ε2": {"0.5 eV": 0.02, "0.75 eV": 0.72, "1 eV": 1.3, "1.25 eV": 1.7, "1.5 eV": 1.8, "2 eV": 1.3, "3 eV": 1.2, "5 eV": 1.5}, "colour_CIELAB": {"L*": 36, "a*": 2, "b*": -1, "C*": 3}, "sunlight_absorbed_by_an_opaque_piece_percent": 85, "daylight_through_a_10_nm_film_percent": 86, "width_of_hyperbolic_range_eV": 0.6, "absorption_of_a_small_sphere_in_water_um2_per_um3": {"400 to 700 nm": 7.0, "700 to 1350 nm": 7.1}, "mean_interband_ε2_from_800_to_2500_nm": 1.2}, "structure": {"cell": {"a": 4.917, "b": 5.816, "c": 7.981, "alpha": 94.74, "beta": 104.88, "gamma": 113.14}, "sites": [["Cs", "1a", 0, 0, 0], ["Tl", "2i", 0.3549, 0.178, 0.5577], ["C", "2i", 0.0905, 0.5713, 0.7122], ["O", "2i", 0.1056, 0.3594, 0.7303], ["O", "2i", 0.1878, 0.431, 0.3396], ["O", "2i", 0.3275, 0.7828, 0.7455]], "relaxed_in": "r²SCAN", "starting_structure": "a calculated one from the Alexandria database"}, "ground_state": {"method": "r²SCAN", "program": "dft", "energy_above_hull_meV_per_atom": 50, "magnetic_order": "none"}, "notes_on_the_results": {"notes": ["The free electrons' plasma energy is 1.87 eV (2.4 at 22° from b, 2.2 along a and 0.1 perpendicular to the ab plane). The plasmon is given for light polarised in the direction in which the crystal conducts best. With the transitions between bands, the lowest plasmon lies at 1.01 eV, where that polarisation's ε₁ rises through zero and ε₂, with the free electrons' part, is 1.5.", "Up to 8 eV, the mean ε₂ of the transitions between bands has local peaks of 1.8 at 1.4 eV, 2.1 at 3.8 eV, 2.9 at 5.6 eV and 2.7 at 7.1 eV. For light polarised in the direction in which the crystal conducts best, the ε₂ of the transitions between bands first reaches 1 at 1.04 eV. It stays under 1 from the plasmon up to 1.04 eV, which is a clear window of 0.04 eV, less than the transitions are smeared by.", "Between 0.5 and 5 eV, a small sphere of it in water absorbs with its most prominent peak at 0.77 eV, where its cross-section for each volume is 29 μm² per μm³ and ε is −3.8 + 1.7i for the polarisation that absorbs most. The sphere's plasmon needs ε₁ near −3.5 and a small ε₂.", "From 0.3 eV, the lowest energy that is looked at, to 0.90 eV the crystal is hyperbolic: ε₁ is negative for one polarisation and positive for another, and in both larger in size than ε₂. The loss matters least at 0.55 eV, where ε is −13 + 3.3i at 24° from b and 4.9 + 0.14i nearly perpendicular to the ab plane. Its upper end is set by the negative ε₁, and just beyond it ε is −1.4 + 1.4i at 42° from b.", "The remaining notes are on the crystal's structure and ground state.", "The ground state's Fermi level lies about 1.2 eV below a gap of about 2.3 eV, with 1 hole between them for every 11 atoms."]}, "run_times": {"this_property": ["r²SCAN single point with independent-particle optics (11 atoms, 360 k-points, 99 bands, k·p interpolation between the k-points): 59 s on 16 vCPUs (Intel Xeon)."]}}